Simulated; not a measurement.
{"formula": "Sc4CoIn3", "space_group": "P4/mmm", "property": "orbital make-up of the electronic states", "method": {"name": "r²SCAN, with Löwdin's projections of the states", "program": "our DFT code", "known_error": "In our tests on 61 crystals, our DFT code and VASP agreed within 0.05 eV on a centre and 1 point on a share nine times in ten, but another choice of orbitals often changes a share by 10 to 60% of itself, and typically moves a centre by 0.1 eV, or by 0.3 for an early metal's d and 0.7 for a metal's p."}, "notes": ["Our DFT code projects the states on free atoms' orbitals, made orthogonal by Löwdin's method, and our own script averages over energy, so counts and shares are approximate.", "A shell's centre is the mean energy of the middle 80% of its filled states, over all its element's atoms, and its marks are the means around their 10% and 90% points. Its count includes its share of the bonds, so a formally empty shell has one too.", "Energies are from the Fermi level, and states are counted down to −12 eV, or −17 for Sc 3d, In 5s and In 5p. A shell may have gaps between its marks, so its centre is a mean and needn't be a level. Weight in a distant band can pull a mark far out, and the centre too.", "Densities of states are of both spins, and are converged to about 5%, except beside narrow peaks and in dips. Those at the Fermi level are averaged over about 0.1 eV, so beside a steep edge they take in its tail.", "The rest of the states lies in shells that aren't named, such as most elements' outer s, or in no orbital, as between the atoms. Most metals' empty p shells aren't projected on, so their neighbours' counts and shares take in part of that weight.", "The d shell of Sc is wide enough to take in part of the neighbours' states, so its weight in the filled states and at the Fermi level can be too high.", "These states are calculated without spin–orbit coupling, which would split In 5p.", "The remaining notes are on the crystal's structure and ground state.", "r²SCAN puts the magnetic metals Cr, Fe and Co too low in energy beside many of their compounds, so one that has been made can seem unstable, most of all where that element is among its competing phases.", "r²SCAN can give a metal moments that are too large, or that the real one lacks, and can choose the wrong order."], "structure": {"cell": {"a": 3.265, "c": 15.555}, "sites": [["Sc", "2g", 0, 0, 0.0964], ["Sc", "2g", 0, 0, 0.3647], ["Co", "1c", 0.5, 0.5, 0], ["In", "1d", 0.5, 0.5, 0.5], ["In", "2h", 0.5, 0.5, 0.231]], "relaxed_in": "r²SCAN", "starting_structure": "a calculated one from the Alexandria database"}, "values": {"filled_shells": {"Sc 3d": {"electrons_per_atom": 1.9, "centre_eV": -1.66, "lower_mark_eV": -4.4, "upper_mark_eV": -0.3}, "Co 3d": {"electrons_per_atom": 7.8, "centre_eV": -2.29, "lower_mark_eV": -3.5, "upper_mark_eV": -1.3}, "In 5s": {"electrons_per_atom": 1.2, "centre_eV": -5.98, "lower_mark_eV": -8.1, "upper_mark_eV": -2.9}, "In 5p": {"electrons_per_atom": 2.5, "centre_eV": -2.57, "lower_mark_eV": -6.2, "upper_mark_eV": -0.8}}, "states_at_the_fermi_level_per_eV_per_atom": 0.39, "mean_states_per_eV_per_atom_in_ranges_from_the_fermi_level": {"−1.5 to 0 eV": 0.67, "−0.3 to 0 eV": 0.42, "0 to 0.3 eV": 0.37, "0 to 1.5 eV": 0.79}, "shares_at_the_fermi_level_percent": {"Sc 3d": 67, "In 5p": 18, "Co 3d": 4, "In 5s": 2, "the rest": 8}, "states_at_the_fermi_level_per_eV_per_atom_of_its_element": {"Sc 3d": 0.52, "Co 3d": 0.13, "In 5s": 0.023, "In 5p": 0.19}}, "ground_state": {"method": "r²SCAN", "program": "our DFT code", "energy_above_hull_meV_per_atom": 1, "magnetic_order": "ferrimagnetic"}, "notes_on_the_results": {"notes": ["Within 1.5 eV of the Fermi level the density of states, per eV and atom and averaged over about 0.1 eV, is highest (1.32) at the upper end of that range. Within 1.5 eV of the Fermi level it is lowest (0.37) at +0.10 eV."]}, "run_times": {"this_property": ["Our DFT code, r²SCAN single point with density of states (8 atoms, 363 k-points, 2,000-point k-mesh for the density of states, spin-polarised): 34 s on 16 vCPUs (AMD EPYC)."]}}